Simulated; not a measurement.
{"material": "A free film of monoclinic (P2₁/c) Hf0.5Zr0.5O2 with (-111) faces, 5 layers of cations thick, at its crystal's own lattice, with 1 × (O added as a peroxide) on each face of the cell", "series": ["A free film of monoclinic (P2₁/c) Hf0.5Zr0.5O2 with (-111) faces, 5 layers of cations thick, at its crystal's own lattice, with both faces ended alike. What changes is the ending.", "A free film of a compound in the phase monoclinic (P2₁/c) with (-111) faces, 5 layers of cations thick, at its crystal's own lattice, with 1 × (O added as a peroxide) on each face of the cell. What changes is the compound.", "A free film of monoclinic (P2₁/c) Hf0.5Zr0.5O2 with (-111) faces, 5 layers of cations thick, at its crystal's own lattice, with n × (O added as a peroxide) on each face of the cell. What changes is the number n.", "A free film of Hf0.5Zr0.5O2 with faces that come from the fluorite cube's {111}, 5 layers of cations thick, at its crystal's own lattice, with 1 × (O added as a peroxide) on each face of the cell. What changes is the phase and its face."], "method": "Plane-wave PAW DFT in VASP 6.6.1, with static nuclei and a 600 eV cutoff, on a neutral periodic film of Zr10Hf10O42 with 14 Å of vacuum and a dipole correction. It was cut from the crystal's r²SCAN+rVV10 structure (indexed on a cell of 5.107, 5.209 and 5.268 Å at 90.0°, 99.2° and 90.0°), with a face of 6.726 × 7.295 Å at 63.6°. Hf and Zr fill alternate planes, which cross the film. Energies are on a 1×2 k-mesh that is shifted off Γ. Levels are on a 2×2 one with Γ, which can miss a band's edge, and so are HSE06's energies, as differences from r²SCAN+rVV10's. One-shot HSE06 is HSE06's energy and levels on r²SCAN+rVV10's orbitals, without self-consistency. There is no vibrational energy, substrate or electrode. The learned potential PET-MAD, with an electrostatic term of ours, relaxed 738 arrangements of a face on 1 cut of the crystal, with the inside held, and then 46 whole films. With its steps, r²SCAN+rVV10 relaxed 3 structures, and this is the lowest that keeps the phase. The others ended +0.15 and +0.19 eV from it. No larger cell was searched, and no other phase unless the film fell into it. Every atom was free, with no symmetry. The other functionals' values are single points on that structure and on its crystal's. By our own marks, a film keeps its phase if at most a twentieth of its middle layers' bonds break, as few are new, and as vectors they lie within 0.42 Å of the crystal's on average. A bond that moves by over 1.2 Å counts as broken.", "known_errors": ["We have no measured energy for this sort of ending.", "The crystals' ionisation energies in HSE06, one-shot or self-consistent, against 9 from photoemission on oxides and GaN: 7% off on average (our mark is 10%), and 3 are too large in size; the changes between them are 71% off (mark 50%), and 24 of 27 go the right way. This missed our marks.", "A search with twice the effort, from another seed, found a lower form, by over 0.02 J/m², in 3 of 34 films with an ending or moved ions that keep their phase. The largest gain was 0.09 J/m², or 8% of their mean surface energy.", "The records give the forms so found, but a film with no such start may have missed as much.", "In PBEsol, Quantum ESPRESSO's energies for each area differ from VASP's by 1.1% on average, in 82 of our bare films.", "On average over the 306 of our bare Hf0.5Zr0.5O2 films that had both, one-shot HSE06 differs from self-consistent HSE06 by 0.2% in the energy for each area, +0.05 eV (+0.6%) in the ionisation energy and +0.13 eV (+2.4%) in the gap."], "thickness_at_the_crystal's_density_nm": 1.57, "r²SCAN+rVV10_phase": "Of the 50 bonds that its middle has as cut, it has broken 0, and it has made 0 new. As vectors they lie 0.03 Å from the crystal's. The coordination there is 6.7. So it keeps its phase.", "energies": {"about": "The film's energy over that of its crystal and the gases, for the area of its two faces, so it's their mean. The cell takes up 1 O2, as free molecules at 0 K.", "surface_energy_J_per_m2": {"r²SCAN+rVV10": 1.487, "r²SCAN": 1.292, "PBEsol": 1.165, "LDA": 1.263, "one-shot HSE06": 1.218, "spread_as_percent_of_the_main_value": 22}, "the_compound's_usual_phase": "monoclinic (P2₁/c)", "the_film's_energy_over_that_phase's_crystal_and_the_gases_meV_per_cation": {"r²SCAN+rVV10": 408.2, "r²SCAN": 354.6, "PBEsol": 319.8, "LDA": 346.7, "one-shot HSE06": 334.3}, "coverage": "2.27 × (O added as a peroxide) per nm²", "energy_of_the_change_from_the_bare_film_eV": {"for": "each (O added as a peroxide)", "r²SCAN+rVV10": 0.161, "r²SCAN": 0.263, "PBEsol": 0.106, "LDA": -0.215, "one-shot HSE06": 0.373, "methods_agree_on_the_sign": "no"}}, "r²SCAN+rVV10_stress": {"about": "The film's stress beyond its crystal's, as the mean of its two faces. It's positive where a face would shrink, and x is along the cell's first axis.", "surface_stress_N_per_m": {"xx": 2.17, "yy": 0.56, "xy": 0.94}}, "levels_eV": {"the_top's_vacuum_over_the_bottom's": {"r²SCAN+rVV10": -0.03, "r²SCAN": -0.03, "PBEsol": -0.02, "LDA": -0.02}, "about_the_edges": "Against the vacuum beside each face. The film's own edges are its last filled and first empty levels, wherever in the film they lie. The crystal's edges are those of the bulk, placed by the mean potential at the middle layers' cations, so they leave out surface states and confinement.", "the_film's_own_edges": {"r²SCAN+rVV10": {"top": {"ionisation_energy": 7.24, "electron_affinity": 3.16}, "bottom": {"ionisation_energy": 7.27, "electron_affinity": 3.19}, "gap": 4.08}, "one-shot HSE06": {"top": {"ionisation_energy": 8.0, "electron_affinity": 2.59}, "bottom": {"ionisation_energy": 8.03, "electron_affinity": 2.62}, "gap": 5.41}}, "the_crystal's_edges": {"r²SCAN+rVV10": {"top": {"ionisation_energy": 7.4, "electron_affinity": 3.13}, "bottom": {"ionisation_energy": 7.42, "electron_affinity": 3.16}, "gap": 4.27}, "one-shot HSE06": {"top": {"ionisation_energy": 8.13, "electron_affinity": 2.68}, "bottom": {"ionisation_energy": 8.15, "electron_affinity": 2.71}, "gap": 5.44}}, "change_in_the_crystal's_ionisation_energy_from_the_bare_film_as_the_faces'_mean": {"r²SCAN+rVV10": 0.2, "one-shot HSE06": 0.2, "methods_agree_on_the_sign": "yes"}, "a_triplet's_energy_over_this_state_in_r²SCAN+rVV10": "about 3.8. "}, "r²SCAN+rVV10_structure": {"about": "Coordinations are Hoppe's effective ones, with their weighted bond lengths. An anion's charge is Bader's, with its hydrogens'. A face's anions are those down to 1.2 Å under its outer layer of cations.", "space_group_within_0.05_A": "P1", "its_cut_leaves_two_like_faces": true, "the_crystal": {"coordination": 6.7, "bond_A": 2.134, "bader_charge_e": 2.67, "anions": ["4 O on 3 cations at 2.09 Å, -1.31 e", "4 O on 4 cations at 2.20 Å, -1.36 e"]}, "layers_of_cations_from_the_top": {"coordination": [6.2, 6.8, 6.7, 6.8, 6.2], "bond_A": [2.117, 2.135, 2.133, 2.134, 2.12], "bader_charge_e": [2.63, 2.67, 2.66, 2.67, 2.63]}, "spacings_between_them_A": [3.17, 3.151, 3.15, 3.172], "their_changes_from_the_crystal's_percent": [0.7, 0.1, 0.1, 0.8], "each_face's_anions_and_any_foreign_ones_inside": {"top": ["1 O on 2 cations at 1.98 Å, -1.20 e", "3 O on 3 cations at 2.10 Å, -1.31 e", "2 O on 4 cations at 2.21 Å, -1.36 e", "1 O of a peroxide on 2 cations at 2.23 Å, -0.62 e", "1 O of a peroxide on 3 cations at 2.24 Å, -0.79 e"], "bottom": ["1 O on 2 cations at 1.98 Å, -1.20 e", "3 O on 3 cations at 2.10 Å, -1.31 e", "2 O on 4 cations at 2.21 Å, -1.36 e", "1 O of a peroxide on 2 cations at 2.24 Å, -0.62 e", "1 O of a peroxide on 3 cations at 2.24 Å, -0.79 e"]}, "cell_A": [[6.726, 0.0, 0.0], [3.239, 6.537, 0.0], [0.0, 0.0, 29.6]], "fractional_positions": {"O": "0.5211 0.9338 0.7638; 0.7732 0.2240 0.7557; 0.1573 0.3541 0.7404; 0.7159 0.8755 0.7336; 0.3959 0.5299 0.7228; 0.1232 0.8937 0.7140; 0.7949 0.5464 0.6907; 0.3593 0.0650 0.6817; 0.7016 0.1932 0.6712; 0.0986 0.5961 0.6487; 0.4527 0.7183 0.6370; 0.0041 0.2448 0.6296; 0.6979 0.8873 0.6141; 0.4182 0.2659 0.5976; 0.0983 0.9136 0.5846; 0.6586 0.4397 0.5777; 0.0163 0.5582 0.5650; 0.4018 0.9560 0.5422; 0.7589 0.0865 0.5299; 0.3147 0.6113 0.5222; 0.0016 0.2570 0.5078; 0.7248 0.6299 0.4920; 0.4028 0.2807 0.4784; 0.9649 0.8034 0.4715; 0.3183 0.9287 0.4580; 0.7049 0.3254 0.4355; 0.0651 0.4505 0.4237; 0.6193 0.9780 0.4159; 0.3082 0.6213 0.4021; 0.0285 0.9995 0.3856; 0.7129 0.6464 0.3709; 0.2711 0.1713 0.3643; 0.6211 0.2895 0.3521; 0.0173 0.6916 0.3291; 0.3663 0.8240 0.3189; 0.9238 0.3440 0.3102; 0.6047 0.9915 0.2870; 0.3321 0.3537 0.2768; 0.0002 0.0152 0.2671; 0.5682 0.5332 0.2609; 0.9462 0.6588 0.2451; 0.1913 0.9576 0.2362", "Hf": "0.5124 0.2108 0.7263; 0.4702 0.7670 0.7073; 0.8148 0.5761 0.6185; 0.7723 0.1284 0.6042; 0.1193 0.9470 0.5117; 0.0767 0.4974 0.4976; 0.4209 0.3120 0.4068; 0.3870 0.8578 0.3902; 0.7398 0.6763 0.2944; 0.6693 0.2467 0.2869", "Zr": "0.0529 0.6416 0.7144; 0.9769 0.2122 0.7075; 0.3333 0.0333 0.6104; 0.3001 0.5776 0.5940; 0.6449 0.3927 0.5030; 0.6016 0.9426 0.4890; 0.9494 0.7617 0.3961; 0.9076 0.3132 0.3825; 0.2518 0.1211 0.2928; 0.2045 0.6757 0.2729"}}, "run_times": ["a crystal's r²SCAN+rVV10 relaxation in VASP, with steps from PET-MAD (12 atoms): 255 s on 16 vCPUs (AMD EPYC).", "a search of the faces with the learned potential PET-MAD, 5 runs (60 to 62 atoms): 226 to 536 s each on 16 vCPUs (AMD EPYC, Intel Xeon).", "a film's r²SCAN+rVV10 relaxation in VASP, with steps from PET-MAD, 4 runs (60 to 62 atoms): 596 to 1,442 s each on 16 vCPUs (AMD EPYC).", "relaxations with the learned potential PET-MAD, 2 runs (60 to 62 atoms): 37 to 39 s each on 8 vCPUs (AMD EPYC, Intel Xeon).", "a film's single points in VASP, in r²SCAN+rVV10, r²SCAN, PBEsol and the LDA, with Bader's charges by critic2, 2 runs (60 to 62 atoms): 1,228 to 1,267 s each on 16 vCPUs (AMD EPYC, Intel Xeon).", "a film's r²SCAN+rVV10 single point in VASP, as a triplet (62 atoms): 3,294 s on 16 vCPUs (Intel Xeon).", "a film's one-shot HSE06 single point in VASP, after one in r²SCAN+rVV10, 2 runs (60 to 62 atoms): 1,235 to 1,595 s each on 16 vCPUs (AMD EPYC, Intel Xeon).", "a crystal's single points in VASP, in r²SCAN+rVV10, r²SCAN, PBEsol and the LDA, with Bader's charges by critic2 (12 atoms): 233 s on 8 vCPUs (AMD EPYC).", "a crystal's one-shot HSE06 single point in VASP, after one in r²SCAN+rVV10, 2 runs (12 atoms): 210 to 269 s each on 8 vCPUs (AMD EPYC).", "a crystal's single points in VASP, in r²SCAN+rVV10, r²SCAN, PBEsol and the LDA, with Bader's charges by critic2 (12 atoms): 322 s on 16 vCPUs (AMD EPYC).", "a molecule's r²SCAN+rVV10 relaxation in VASP, with steps from PET-MAD, and its single points in the other functionals (2 atoms): 832 s on 16 vCPUs (AMD EPYC)."]}